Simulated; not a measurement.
{"formula": "Ca2Al2O5", "space_group": "Fmmm", "property": "point defect", "of": {"defect": "interstitial H"}, "method": {"name": "r²SCAN supercell at one k-point, searched from several starting structures in PBEsol, corrected for its size, and set against HSE06's band edges", "program": "VASP 6.6.1, with our DFT code for the band edges and the permittivity, and pydefect 0.10.1 for the correction", "known_error": "Hydrogen's levels were 0.07 eV from measured ones on average in eight semiconductors, though in wide gaps it came out deep where a shallow state is also seen; formation energies were 0.5 eV off for Schottky and Frenkel pairs, nearly all in halides, and a like calculation of neutral oxygen vacancies was 0.8 eV off."}, "notes": ["Charges from +1 to −1 were calculated, in a supercell of 90 atoms whose images lie 11.0 Å apart. There, at one mean-value k-point, away from Γ, VASP relaxed eleven defect structures with PBEsol, and then, with r²SCAN, the best at each charge that the defect held. A relaxation stops, often at its first step in the second functional, once it is predicted to gain under 4 meV more in the first or 8 meV in the second, and that gain is counted. One that runs out of steps may have up to 50 meV left. The size correction (after Kumagai and Oba) uses a static permittivity of 9.8 to 11.7 by axis.", "Only its likeliest places were calculated, so a lower one may have been missed. Only the nearest neighbours are listed, so longer bonds may be left out. HSE06 often makes so wide a gap too narrow, by a few tenths of an eV or, in the widest, by over 2 eV, so levels may lie further from one edge or both than is given, and one just inside the true gap may be missed. The edges' error also passes into the formation energies of charged states, and of those with a shallow or localised carrier.", "The remaining notes are on the crystal's structure and ground state.", "The crystal lies 28 meV per atom above another structure of this formula, a measured one (COD 9002389) in space group Ima2.", "The gap in r²SCAN is typically 20 to 30% too narrow, by our tests."], "values": {"host_band_gap_eV": 5.16, "stable_charges": [1, -1], "transition_levels": [{"charges": "+1/-1", "above_valence_band_eV": 2.92, "below_conduction_band_eV": 2.23}], "formation_energy_with_fermi_level_at_valence_band_top_eV": {"+1": -1.06, "-1": 4.79}, "formation_energy_with_fermi_level_in_mid_gap_eV": 1.52, "growth_for_these_energies": {"favours_the_defect": "most", "chemical_potentials_from_elements_at_0_K_eV": {"H": -0.71}, "in_equilibrium_with": ["H₂ gas at 1000 K and 1 bar"]}}, "structure": {"cell": {"a": 7.439, "b": 7.616, "c": 14.447}, "sites": [["Ca", "16m", 0, 0.227, 0.1437], ["Al", "8d", 0.25, 0, 0.25], ["Al", "8g", 0.3232, 0, 0], ["O", "8f", 0.25, 0.25, 0.25], ["O", "8h", 0, 0.3356, 0], ["O", "8i", 0, 0, 0.2619], ["O", "16n", 0.2185, 0, 0.1082]], "relaxed_in": "r²SCAN", "starting_structure": "a calculated one from the Alexandria database"}, "ground_state": {"method": "r²SCAN", "program": "our DFT code", "energy_above_hull_meV_per_atom": 28, "magnetic_order": "none"}, "notes_on_the_results": {"notes": ["Aligned by the mean electrostatic potential, HSE06's valence-band top lies 0.80 eV below r²SCAN's, and its conduction-band bottom 0.19 eV above r²SCAN's, whose gap is 4.16 eV with the supercell's settings. Unless it is said below, a deep level stays put while those edges move, so its depth changes by that edge's shift.", "The level (+1/−1) takes more than one electron at once (negative U), and there the charge 0 lies 1.35 eV higher.", "At a charge of +1, it has 1 O at 1.01 Å. At a charge of −1, it has 2 Al at 1.83 Å and 2 Ca at 2.72 Å.", "With the Fermi level at the valence-band top, the formation energy is 3.21 eV at a charge of 0. By these runs that charge is never stable.", "H₂ is taken as no richer than at 1000 K and 1 bar, and all else is at 0 K. Steam and hydrogen's other gaseous compounds are counted only as solids at 0 K, so in a crystal that hydrogen reduces easily the true formation energy is higher. With the Fermi level less than 1.06 eV above the valence-band top, or less than 0.37 eV below the conduction-band bottom, its energy is below zero, so it would form until it had pushed the Fermi level back."]}, "run_times": {"this_property": ["Our DFT code, r²SCAN single point (18 atoms, 45 k-points): 8 s on 4 vCPUs (AMD EPYC).", "Our DFT code, HSE06 single point (18 atoms, 32 k-points): 25 s on 16 vCPUs (AMD EPYC).", "Our DFT code, r²SCAN single point with band energies (18 atoms, 96 k-points, bands at 4 k-points): 15 s on 4 vCPUs (AMD EPYC).", "Our DFT code, r²SCAN DFPT Γ-point phonons, permittivity and Born charges with their ground state (18 atoms, 45 k-points, further k-points of its own for the field's response): 24 s on 16 vCPUs (AMD EPYC).", "pydefect, finite-size charge corrections, 11 runs: 2 to 3 s each on 4 vCPUs (AMD EPYC), summing to 27 s.", "Its runs, timed or not, include those on the perfect crystal, and any on an element, but not those behind its hull of competing phases."]}}